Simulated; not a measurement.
{"formula": "TbAl3(BO3)4", "space_group": "R32", "property": "dielectric response", "method": {"name": "r²SCAN perturbation theory, at 0 K", "program": "our DFT code", "known_error": "In our tests against measurements, in r²SCAN, electronic permittivities of main-group and closed-shell compounds were typically 4% too high (65 crystals), and static ones under 20 were 4% off (85, mostly measured at room temperature); in oxides with 4f in the core, three electronic ones were within 7% and four static ones under 30 were 1 to 22% off."}, "notes": ["The indices and the reflectance, at normal incidence, hold well below the gap and above the vibrations, and the polarisability is by Clausius and Mossotti's relation. A single permittivity is a mean over directions, and the single index and the reflectance follow from the mean electronic permittivity. The principal indices are listed lowest first, and the birefringence is their spread.", "Tensors have x along a and y in the plane of a and b, and a Born tensor is that of the atom at its site's listed position, with a row for each direction of the field. An element's sites are numbered in the structure's order.", "The listed frequencies are harmonic, at Γ and transverse, with each degenerate set given once. Stability away from Γ wasn't calculated.", "The static permittivity is for a cell that keeps its shape, so it leaves out any part from a piezoelectric strain.", "The remaining notes are on the crystal's structure and ground state.", "Tb is calculated as trivalent, with its 4f electrons held in the core, so their moment and levels are left out. Its PAW file is pslibrary's, regenerated with an added f projector that was set by agreement with VASP.", "Tb's filled 4f level can really lie above the anions' bands, and narrow the gap greatly.", "The gap in r²SCAN is usually too narrow, unless a real 4f level lies inside it."], "structure": {"cell": {"a": 9.291, "c": 7.231}, "sites": [["Tb", "3a", 0, 0, 0], ["Al", "9d", 0.5558, 0, 0], ["B", "3b", 0, 0, 0.5], ["B", "9e", 0.4428, 0, 0.5], ["O", "9e", 0.5912, 0, 0.5], ["O", "9e", 0.8512, 0, 0.5], ["O", "18f", 0.0332, 0.2175, 0.1885]], "relaxed_in": "r²SCAN", "starting_structure": "a measured one from the Crystallography Open Database"}, "values": {"static_permittivity": 10.4, "electronic_permittivity": 3.09, "ionic_permittivity": 7.31, "refractive_index": 1.76, "principal_refractive_indices": [1.709, 1.782, 1.782], "birefringence": 0.073, "reflectance_below_the_gap": 0.076, "electronic_polarisability_Å3_per_formula_unit": 17.7, "static_permittivity_tensor": [[9.67, 0, 0], [0, 9.67, 0], [0, 0, 11.9]], "electronic_permittivity_tensor": [[3.18, 0, 0], [0, 3.18, 0], [0, 0, 2.92]], "born_charges_e": [{"site": "Tb", "mean": 3.82, "tensor": [[3.86, 0, 0], [0, 3.86, 0], [0, 0, 3.75]]}, {"site": "Al", "mean": 3.21, "tensor": [[3.19, 0, 0], [0, 3.26, 0.06], [0, 0.08, 3.18]]}, {"site": "B1", "mean": 2.27, "tensor": [[2.85, 0, 0], [0, 2.85, 0], [0, 0, 1.12]]}, {"site": "B2", "mean": 2.22, "tensor": [[2.5, 0, 0], [0, 2.96, 0.15], [0, -0.05, 1.19]]}, {"site": "O1", "mean": -1.85, "tensor": [[-2.49, 0, 0], [0, -1.63, -0.12], [0, -0.06, -1.43]]}, {"site": "O2", "mean": -1.82, "tensor": [[-2.59, 0, 0], [0, -1.43, -0.25], [0, -0.2, -1.45]]}, {"site": "O3", "mean": -1.89, "tensor": [[-2.47, 0.08, -0.11], [0.1, -1.65, -0.35], [-0.08, -0.36, -1.56]]}], "infrared_active_frequencies_cm-1": [66, 105, 219, 227, 246, 259, 294, 304, 329, 338, 376, 383, 402, 421, 455, 480, 488, 492, 532, 613, 665, 675, 681, 705, 758, 772, 995, 1256, 1292, 1337, 1353], "permittivity_that_each_adds": [1.65, 1.52, 0.0, 0.0, 0.01, 0.02, 0.34, 0.01, 0.03, 0.27, 0.37, 0.4, 0.08, 0.04, 0.13, 0.01, 0.08, 1.31, 0.11, 0.01, 0.02, 0.0, 0.28, 0.02, 0.04, 0.05, 0.01, 0.29, 0.06, 0.0, 0.15], "other_optical_frequencies_cm-1": [261, 390, 558, 674, 968, 1023, 1302], "highest_polar_longitudinal_frequency_cm-1": 1469}, "ground_state": {"method": "r²SCAN", "program": "our DFT code", "energy_above_hull_meV_per_atom": 0, "magnetic_order_without_4f_moments": "none"}, "notes_on_the_results": {"notes": ["Of the 7.31 that the ions add to the mean permittivity, 1.65 comes from the vibration at 66 cm⁻¹ (kinetic energy 45% Tb and 44% O), 1.52 from that at 105 cm⁻¹ (56% Tb, 30% O and 10% Al) and 1.31 from that at 492 cm⁻¹ (51% Al and 46% O). The polar vibrations' mean frequency, weighted by what each adds and taken over inverse squares, is 117 cm⁻¹.", "The lowest optical vibration's kinetic energy is 45% Tb and 44% O, and the highest one's 72% B and 28% O."]}, "run_times": {"this_property": ["Our DFT code, r²SCAN DFPT Γ-point phonons, permittivity and Born charges with their ground state (20 atoms, 4×4×4 k-mesh): 11 min on 4 vCPUs (AMD EPYC 9R45)."]}}